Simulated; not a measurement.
{"formula": "VOCl", "space_group": "Pmmn", "property": "relaxed structure and ground state", "method": {"name": "HSEsol", "program": "dft", "in_general": "The crystal is relaxed with density functional theory in a plane-wave PAW code, using HSEsol, a hybrid of PBEsol with a quarter of exact exchange at short range, with spin. DFT starts from a learned potential's guess (PET-MAD or PET-OMat) where that lies near the starting structure, and from the starting structure too where the guess goes far. A few collinear magnetic orders are tried wherever a moment survives, and the relaxation keeps the starting symmetry unless such an order lowers it. All this is at 0 K, for perfectly ordered crystals, without zero-point energy, spin–orbit coupling, a Hubbard U or long-range dispersion forces. Here r²SCAN relaxes each crystal first and searches its magnetic orders. HSEsol then relaxes it again on a coarser k-mesh, and its energy is corrected to the usual mesh by the change that r²SCAN shows between the two. In HSE06, where we tested it, that leaves an error of about 2 meV per atom in an insulator, and up to 20 in a metal. Where both functionals give a crystal no moments and a gap of over 0.15 eV, and r²SCAN shows that the coarser mesh displaces its structure, that is corrected in the same way.", "caveats": ["HSEsol keeps HSE06's screening length, which HSE06's authors chose partly by its agreement with 13 solids' measured band gaps, and this crystal may have been among them."]}, "values": {"volume_Å3_per_atom": 17.07, "density_g_per_cm3": 3.32, "formation_energy_eV_per_atom": -2.35, "band_gap_eV": 2.84, "least_direct_gap_eV": 2.93, "magnetic_order": "antiferromagnetic", "net_spin_moment_μB_per_formula_unit": 0.0, "largest_atomic_spin_moment_μB": 1.5}, "structure": {"origin_choice": 2, "cell": {"a": 3.265, "b": 3.731, "c": 8.411}, "sites": [["V", "2a", 0.25, 0.25, 0.1079], ["O", "2b", 0.25, 0.75, 0.0434], ["Cl", "2b", 0.25, 0.75, 0.6913]], "relaxed_in": "HSEsol", "starting_structure": "a measured one from the Crystallography Open Database", "before_relaxation": {"space_group": "Pmmn", "origin_choice": 2, "cell": {"a": 3.3, "b": 3.78, "c": 7.91}, "sites": [["V", "2a", 0.25, 0.25, 0.1148], ["O", "2b", 0.25, 0.75, 0.0458], ["Cl", "2b", 0.25, 0.75, 0.6721]]}}, "measured": ["Measured at an unlisted temperature: a = 3.300 Å, b = 3.780 Å and c = 7.910 Å (Haase and Brauer, Acta Crystallographica B 31, 2521, 1975; COD 2106692). The relaxed volume is 3.8% larger. In the measured cell, the relaxed fractional coordinates put every atom within 0.16 Å of its measured place."], "notes_on_the_results": {"notes": ["Relaxed VOCl: space group Pmmn, 6 atoms in the primitive cell, 17.07 Å³ per atom, 3.32 g/cm³", "Neighbours: V has 4 O (2 at 1.94 and 2 at 2.07 Å) and 2 Cl at 2.35 Å [VO₄Cl₂ octahedron, angles 80 to 104°]. O has 4 V (2 at 1.94 and 2 at 2.07 Å). Cl has 2 V at 2.35 Å (88° apart). The shortest V–V distance is 3.07 Å.", "The strongest bonds, judged by their lengths, form layers, and the shortest contact between those is Cl–Cl at 4.06 Å.", "DFT ends in this structure both from the starting structure and from a learned potential's guess.", "Formation energy: −2.350 eV per atom, from bcc V (space group Im-3m, ferromagnetic in the lowest state that our search found in HSEsol, unlike the real metal), O₂ molecules and Cl₂ molecules.", "Magnetism: antiferromagnetic, with no net moment. Spins are opposed in half of the V–V pairs at 3.07 Å and in all at 3.26 Å. The spins form alternating (110) layers, 2.5 Å apart. The pairs that O bridges at over 140° are V–O–V at 3.73 Å (148°), all opposed. The moments within atomic spheres, whose radii are about 0.4 of each atom's shortest bond and so grow with it, are V ±1.50 μB. r²SCAN searched the magnetic orders from nine collinear starts, and its best with opposed spins was then relaxed in HSEsol, as were parallel spins. In HSEsol it lies 21 meV per V below them. In r²SCAN itself, the best order with opposed spins lies 17.2 meV per V below parallel spins.", "This order strains the crystal by up to 0.3%, which is averaged out in the structure above.", "r²SCAN had relaxed the crystal to 16.99 Å³ per atom.", "Band gap (HSEsol): 2.84 eV, indirect. The least direct gap is 2.93 eV. That is in the zone of the magnetic cell, which is twice as large as the crystal's primitive cell and folds its bands. On this structure r²SCAN's gap is 0.86 eV, and its least direct gap is 0.91 eV."]}, "run_times": {"this_calculation": ["r²SCAN single point, 18 runs: from 4 s (6 atoms, 120 k-points, light settings) to 23 s (6 atoms, 80 k-points, spin-polarised) on 4 vCPUs, summing to 3.0 min.", "r²SCAN single point, 2 runs (spin-polarised): 5 s (12 atoms, 192 k-points) and 6 s (24 atoms, 32 k-points, light settings) on 16 vCPUs.", "r²SCAN relaxation, 4 runs (spin-polarised): from 4 s (6 atoms, 384 k-points, 2 steps) to 15 s (12 atoms, 96 k-points, 8 steps) on 16 vCPUs, summing to 40 s.", "r²SCAN relaxation, 2 runs (6 atoms, spin-polarised): 7 s (192 k-points, 2 steps) and 8 s (100 k-points, 5 steps) on 4 vCPUs (AMD EPYC).", "HSEsol single point, 4 runs (spin-polarised): from 30 s (6 atoms, 96 k-points) to 2.9 min (12 atoms, 48 k-points) on 16 vCPUs, summing to 6.5 min.", "PBEsol+U single point, 4 runs (spin-polarised): from 7 s to 11 s (both of those: 12 atoms, 12 k-points) on 4 vCPUs (Intel Xeon), summing to 35 s.", "PBEsol+U search for the lowest filling of the orbitals, 2 runs (spin-polarised, light settings): 16 s (6 atoms, 24 k-points) and 36 s (12 atoms, 12 k-points) on 4 vCPUs (Intel Xeon).", "HSEsol relaxation, 2 runs (spin-polarised, 8 steps): 3.5 min (6 atoms, 96 k-points) and 17 min (12 atoms, 48 k-points) on 16 vCPUs.", "r²SCAN single point with band energies, 3 runs (12 atoms, 192 k-points, spin-polarised): from 10 s (bands at 25 k-points) to 24 s (bands at 208 k-points) on 16 vCPUs (Intel Xeon), summing to 46 s.", "HSEsol single point with band energies (12 atoms, 40 k-points, bands at 4 k-points, spin-polarised): 83 s on 16 vCPUs (AMD EPYC).", "Together these used 8.4 vCPU-hours."]}}